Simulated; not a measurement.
{"formula": "ZrTiIr2", "space_group": "Cmcm", "property": "relaxed structure and formation energy", "method": {"name": "r²SCAN", "program": "dft", "known_error": "On alloys and other crystals with few anions or none in our tests, it missed measured formation enthalpies by 0.05 eV per atom and volumes by 1.5% on average. Its competing phases and elements may have used any of our builds. Put on one zero, their energies agreed within 0.13 meV per atom in nine of ten, but about one magnetic run in fifty ended in another state."}, "notes": ["A learned potential took the relaxation's first steps, and DFT finished it. No distortion of lower symmetry was looked for, except any that an order of spins or orbitals brings, so the crystal may be unstable against one.", "The values with spin–orbit coupling rest on a further run, with no atom moved. All the others leave it out.", "The hull is built from a list of measured and predicted phases of these elements, in the same method. Most of those were relaxed by a learned potential and then loosely by DFT, which in a few left the potential's cell as it was.", "In our tests the cohesive energies of 22 transition metals missed by 0.4 eV per atom on average, and a compound carries its elements' errors in proportion.", "The states at the Fermi level are averaged over about 0.1 eV.", "A label such as Ir1 counts that element's sites, in the structure's order.", "The formation energy is relative to ω-Zr (lower in r²SCAN than its usual form), ω-Ti (lower in r²SCAN than its usual form) and fcc Ir.", "Our list of phases has no other structure of this formula, so none was compared."], "structure": {"cell": {"a": 3.181, "b": 19.204, "c": 4.366}, "sites": [["Zr", "4c", 0, 0.1927, 0.25], ["Ti", "4c", 0, 0.9431, 0.25], ["Ir", "4c", 0, 0.3375, 0.25], ["Ir", "4c", 0, 0.5542, 0.25]], "relaxed_in": "r²SCAN", "before_relaxation": {"source": "a guess, made by putting other elements into another crystal's structure, and relaxing or resizing it with learned potentials", "space_group": "Cmcm", "cell": {"a": 3.218, "b": 19.026, "c": 4.406}, "sites": [["Zr", "4c", 0, 0.1928, 0.25], ["Ti", "4c", 0, 0.9422, 0.25], ["Ir", "4c", 0, 0.3373, 0.25], ["Ir", "4c", 0, 0.554, 0.25]]}}, "values": {"formation_energy_eV_per_atom": -0.999, "energy_above_hull_meV_per_atom": 0, "cohesive_energy_eV_per_atom": 7.15, "band_gap_eV": 0.0, "states_at_fermi_level_per_eV_per_atom": 0.39, "unenhanced_sommerfeld_coefficient_mJ_per_K2_per_mol_of_atoms": 0.92, "density_g_per_cm3": 13.04, "volume_Å3_per_atom": 16.67, "magnetic_order": "none", "formation_energy_with_spin_orbit_eV_per_atom": -0.992, "band_gap_with_spin_orbit_eV": 0.0, "states_at_fermi_level_with_spin_orbit_per_eV_per_atom": 0.34, "dimensions_of_bonding": 3, "is_polar": false, "nearest_neighbours_Å": {"Ti–Ir": 2.58, "Zr–Ir": 2.76}, "neighbours": {"Zr": "7 Ir (4 at 2.76, 1 at 2.78 and 2 at 3.10 Å), 6 Zr (2 at 3.18 and 4 at 3.48 Å) and 2 Ti at 3.40 Å", "Ti": "8 Ir (2 at 2.58, 2 at 2.66 and 4 at 2.70 Å), 4 Ti (2 at 3.09 and 2 at 3.18 Å) and 2 Zr at 3.40 Å", "Ir1": "2 Ti at 2.58 Å, 5 Zr (4 at 2.76 and 1 at 2.78 Å) and 4 Ir (2 at 3.02 and 2 at 3.18 Å)", "Ir2": "6 Ti (2 at 2.66 and 4 at 2.70 Å), 6 Ir (4 at 3.02 and 2 at 3.18 Å) and 2 Zr at 3.10 Å"}, "lowest_mixture_of_other_formulas": [{"formula": "Zr2TiIr3", "space_group": "Immm", "share_of_atoms": 0.75, "formation_energy_eV_per_atom": -0.999, "structure_is_by_analogy": true}, {"formula": "TiIr", "space_group": "Cmmm", "share_of_atoms": 0.25, "formation_energy_eV_per_atom": -0.957, "structure_is_from": "OQMD"}], "energy_above_that_mixture_meV_per_atom": -11}, "notes_on_the_results": {"notes": ["The relaxed crystal is itself among the listed phases, one built by analogy with a form of HfZrIr₂.", "No lower state came from starting with parallel or opposed spins."]}, "run_times": {"relaxation_and_ground_state": ["The learned potential PET-MAD, first guess at the structure, which DFT may not use (8 atoms): 15 s on 4 vCPUs (Intel Xeon).", "r²SCAN single point, 8 runs (8 atoms): from 10 s (336 k-points, light settings) to 30 s (336 k-points, spin-polarised, light settings) on 4 vCPUs (AMD EPYC), summing to 2.5 min.", "r²SCAN single point, 4 runs (16 atoms, spin-polarised, light settings): from 17 s to 21 s (both of those: 168 k-points) on 16 vCPUs (AMD EPYC), summing to 74 s.", "r²SCAN relaxation, 2 runs (8 atoms): 13 s (336 k-points, 7 steps) and 15 s (630 k-points, 6 steps) on 16 vCPUs (AMD EPYC).", "r²SCAN single point with band energies (8 atoms, 384 k-points, bands at 319 k-points): 10 s on 16 vCPUs (AMD EPYC).", "r²SCAN single point with density of states (8 atoms, 189 k-points, 1,512-point k-mesh for the density of states): 8 s on 16 vCPUs (AMD EPYC).", "r²SCAN+SOC single point with density of states (8 atoms, 189 k-points, 1,512-point k-mesh for the density of states): 30 s on 16 vCPUs (AMD EPYC).", "Together these used 51 vCPU-minutes."]}}